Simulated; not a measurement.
{"property": "binding energies and charge levels of a defect pair", "host": "hafnon, HfSiO₄", "formula": "HfSiO4", "space_group": "I4_1/amd", "defect": "Al on a site of Si next to F on a site of O", "symbol": "Al_Si–F_O", "method": "The defects' values and the gaps are calculated by DFT, and not measured. The main ones are the hybrid HSE06's, with PBE0's and r²SCAN's beside them where those were obtained. The program is the DFT code, a plane-wave PAW code, at 420 eV, with one mean-value k-point in each supercell. In every functional the cell is held at r²SCAN's lattice, and the host's sites and the distances between them are r²SCAN's. At each charge r²SCAN relaxed many starts in the small cell (sites, bonds made or broken, spins and random moves), and the best of those in the main cell. HSE06 then relaxed the best few at the charges that might be stable, with further starts where a carrier might settle on one atom. PBE0, whose gap is wider, relaxed HSE06's lowest states again. Charged cells have Kumagai and Oba's correction (Phys. Rev. B 89, 195205), by our own code, with the static permittivity. Band edges are the perfect crystal's in the same functional, a hybrid's from a coarse mesh plus r²SCAN's change to a fine one, and they aren't shifted to the measured gap. As a check of the size, r²SCAN's lowest structures were relaxed again in the large cell. There is no spin–orbit coupling, dispersion term or vibrational energy. Each run's spin is collinear and fixed. Open shells with no net spin were tried only on dangling bonds in a covalent crystal, or where some moments had turned over by themselves. Holes on separate anions were mostly tried only with parallel spins, so their net spin is undecided.", "known_error": "Against 60 measured levels of pairs, most of them in Si and none a deep one in an oxide, this method's HSE06 missed by 0.09 eV on average and by at most 0.42, so close levels or spins may be in the wrong order, and 14 of the 60 came out metastable or at or beyond a band's edge. Against 18 measured binding energies HSE06 missed by 0.21 eV on average and by at most 0.74, nearly always binding too strongly. Other functionals' values weren't checked against measurements. Levels in wide-gap oxides and nitrides are probably less sure, since they move with the share of exact exchange. The large cell moved about 95% of r²SCAN's levels and bindings by 0.09 eV or less, though it tends to move a layered host's further. Searching 61 defects again, with three times the random moves, found a lower state in HSE06 for 5 of them, by 0.2 to 0.5 eV, and at 7 of 183 stable charges.", "definitions": "The two parts are nearest neighbours of their kinds of site, except where an atom has left its site and joins them, and an interstitial lies beside its partner or on an atom beside it. A binding energy is the separate parts' energy less the pair's, so it's positive where they attract. At a fixed charge the parts share it in the cheapest way that their counted states allow, which may leave a hole (h⁺) or an electron (e⁻) to the crystal. At a given Fermi level each has its own stable charge, and electrons come and go at that level. A neutral defect is the lowest of its neutral state and its charged ones with their carriers given to the crystal, at the band's edge or self-trapped. Each charge has the lowest sites, shape and spin that were found for it, so a level may join states on unlike sites. Levels are thermodynamic. Stable charges, structures and unlabelled values are HSE06's. A level at or just beyond an edge is of a localised state, and may lie inside the real gap, above all where HSE06's is too narrow. Another functional's values are for the same charges, from its own valence band, and may lie outside its own gap. They're left out where no such state was obtained in it, or its lowest isn't counted. A state isn't counted if a carrier has over 30% of its weight spread on the far half of the atoms, so shallow, hydrogen-like levels are missing, and such a donor or acceptor shows as charged across the gap. Nor is one in which the host breaks down at an extreme charge, by joining its anions with more holes than the parts bring or by further atoms leaving their sites, though most that have a milder charge's shape do count, as do most pairs with v_O at +2. Such states weren't searched in full. A state's energy is its cell's less the perfect cell's, with its electrons exchanged at the valence band's top and no reservoir for its atoms. Its nearest atoms are in Å from its middle. An atom's moment is the spin in its share of the cell, which can be a neighbour's dangling bond's. A small v is a vacancy.", "notes_with_values_in_HSE06_unless_they_name_another_method": ["Some of these results are doubtful; see the notes after them."], "band_gap_eV": {"HSE06": 7.24, "PBE0": 8.02, "r2SCAN": 6.0}, "binding_energies": {"at_fixed_charge": [{"reaction": "Al_Si(0) + F_O(+1) → Al_Si–F_O(+1)", "binding_eV": {"HSE06": 0.67, "PBE0": 0.68}}, {"reaction": "Al_Si(-1) + F_O(+1) → Al_Si–F_O(0)", "binding_eV": {"HSE06": 1.12, "PBE0": 1.13, "r2SCAN": 1.11, "r2SCAN_in_the_large_cell": 1.12}}, {"reaction": "Al_Si(-1) + F_O(-1) → Al_Si–F_O(-2)", "binding_eV": {"HSE06": -0.73, "PBE0": -0.73, "r2SCAN": -0.71, "r2SCAN_in_the_large_cell": -0.68}}], "by_fermi_level_in_HSE06": [{"fermi_level": "the valence band's top", "reaction": "Al_Si(+1) + F_O(+1) + e⁻ → Al_Si–F_O(+1)", "doubt": "Undecided, since in HSE06 it would move by -1.7 eV with the rearranged states that aren't counted.", "binding_eV": {"HSE06": 0.48}}, {"fermi_level": "mid-gap", "reaction": "Al_Si(-1) + F_O(+1) → Al_Si–F_O(0)", "binding_eV": {"HSE06": 1.12}}, {"fermi_level": "the conduction band's bottom", "reaction": "Al_Si(-1) + F_O(-1) → Al_Si–F_O(-2)", "binding_eV": {"HSE06": -0.73}}], "between_neutral_defects_in_HSE06": {"binding_eV": {"HSE06": 6.7}, "with_their_carriers_in_the_crystal": []}, "further_apart_in_r2SCAN": {"charge": 0, "about": "Some pairings beyond nearest neighbours, on the nearest pair's kinds of site, each relaxed once at its spin, with no search. A negative energy means that it's bound more strongly.", "pairings": [{"sites_apart_Å": 3.3, "energy_above_the_nearest_pair_eV": {"r2SCAN": 0.8}}, {"sites_apart_Å": 3.53, "energy_above_the_nearest_pair_eV": {"r2SCAN": 0.81}}, {"sites_apart_Å": 3.99, "energy_above_the_nearest_pair_eV": {"r2SCAN": 0.64}}, {"sites_apart_Å": 4.34, "energy_above_the_nearest_pair_eV": {"r2SCAN": 0.84}}]}}, "stable_charges_in_HSE06": [1, 0, -2], "charge_transition_levels": [{"transition": "(+1/0)", "above_valence_band_eV": {"HSE06": 0.19, "PBE0": 0.58}, "below_conduction_band_in_HSE06_eV": 7.05}, {"transition": "(0/-2)", "above_valence_band_eV": {"HSE06": 6.4, "PBE0": 6.8, "r2SCAN": 5.57, "r2SCAN_in_the_large_cell": 5.55}, "below_conduction_band_in_HSE06_eV": 0.84}], "levels_of_metastable_charges_between": [{"transition": "(0/-1)", "above_valence_band_eV": {"HSE06": 7.0, "r2SCAN": 6.08}, "below_conduction_band_in_HSE06_eV": 0.24}, {"transition": "(-1/-2)", "above_valence_band_eV": {"HSE06": 5.8, "r2SCAN": 5.05}, "below_conduction_band_in_HSE06_eV": 1.44}], "parts_alone": {"Al_Si": {"stable_charges_in_HSE06": [1, 0, -1], "charge_transition_levels": [{"transition": "(+1/0)", "above_valence_band_eV": {"HSE06": 0.19, "PBE0": 0.58}, "below_conduction_band_in_HSE06_eV": 7.05}, {"transition": "(0/-1)", "above_valence_band_eV": {"HSE06": 0.64, "PBE0": 1.03, "r2SCAN": 0.15, "r2SCAN_in_the_large_cell": 0.17}, "below_conduction_band_in_HSE06_eV": 6.6}]}, "F_O": {"stable_charges_in_HSE06": [1, -1], "charge_transition_levels": [{"transition": "(+1/-1)", "above_valence_band_eV": {"HSE06": 5.47, "PBE0": 5.87, "r2SCAN": 4.65, "r2SCAN_in_the_large_cell": 4.65}, "below_conduction_band_in_HSE06_eV": 1.77}], "levels_of_metastable_charges_between": [{"transition": "(+1/0)", "above_valence_band_eV": {"HSE06": 6.21, "r2SCAN": 5.32}, "below_conduction_band_in_HSE06_eV": 1.03}, {"transition": "(0/-1)", "above_valence_band_eV": {"HSE06": 4.73, "r2SCAN": 3.98}, "below_conduction_band_in_HSE06_eV": 2.51}]}}, "states": [{"method": "HSE06", "charge": 2, "stable_for_fermi_levels_eV": null, "net_spin_μB": 2, "structure": "One Al lies on a 4-fold site of Si, with 3 O at 1.67 to 1.79 Å and 1 F at 1.73 Å. One F lies on a 3-fold site of O, with 1 Al at 1.73 Å, 2 Hf at 2.22 to 2.52 Å and 7 O at 2.49 to 2.82 Å. Those two atoms are 1.73 Å apart. Its largest moments, in μB, are 0.83 on O and 0.74 on O.", "energy_eV": {"HSE06": -142.285}, "of_which_Kumagai_Oba_correction_eV": 0.49}, {"method": "HSE06", "charge": 1, "stable_for_fermi_levels_eV": [0.0, 0.19], "net_spin_μB": 1, "structure": "One Al lies on a 4-fold site of Si, with 3 O at 1.67 to 1.79 Å and 1 F at 1.73 Å. One F lies on a 3-fold site of O, with 1 Al at 1.73 Å, 2 Hf at 2.20 to 2.48 Å and 6 O at 2.47 to 2.84 Å. Those two atoms are 1.73 Å apart. Its largest moments, in μB, are 0.83 on O.", "energy_eV": {"HSE06": -142.61}, "of_which_Kumagai_Oba_correction_eV": 0.125, "nearest_atoms": ["Al -0.07 -0.70 -0.51", "F 0.07 0.70 0.51", "O -1.19 -0.57 -1.74", "O 0.08 -1.81 0.74", "O 1.33 -0.59 -1.61", "Hf 0.08 2.84 1.00", "O 0.08 1.49 2.84", "Hf 0.09 -0.66 2.58", "O -1.12 2.71 -0.91", "O 1.29 2.71 -0.90", "O -1.96 -0.54 2.05", "O 2.13 -0.54 2.05"], "next_state_found": {"method": "HSE06", "higher_by_eV": {"HSE06": 0.11}, "net_spin_μB": 1, "structure": "One Al lies on a 4-fold site of Si, with 3 O at 1.67 to 1.78 Å and 1 F at 1.72 Å. One F lies on a 3-fold site of O, with 1 Al at 1.72 Å, 2 Hf at 2.18 to 2.47 Å and 6 O at 2.45 to 2.78 Å. Those two atoms are 1.72 Å apart. Its largest moments, in μB, are 0.77 on O."}}, {"method": "HSE06", "charge": 0, "stable_for_fermi_levels_eV": [0.19, 6.4], "net_spin_μB": 0, "structure": "One Al lies on a 4-fold site of Si, with 3 O at 1.70 Å and 1 F at 1.76 Å. One F lies on a 3-fold site of O, with 1 Al at 1.76 Å, 2 Hf at 2.19 to 2.44 Å and 4 O at 2.46 to 2.76 Å. Those two atoms are 1.76 Å apart.", "energy_eV": {"HSE06": -142.419}, "of_which_Kumagai_Oba_correction_eV": 0, "nearest_atoms": ["Al 0.00 -0.69 -0.54", "F 0.00 0.69 0.54", "O -1.26 -0.58 -1.68", "O 1.26 -0.58 -1.67", "O 0.00 -1.80 0.75", "Hf 0.00 2.83 1.01", "Hf 0.00 -0.65 2.58", "O 0.00 1.50 2.86", "O -1.20 2.72 -0.89", "O 1.20 2.72 -0.89", "O -2.05 -0.54 2.08", "O 2.06 -0.54 2.08", "Hf 0.00 -0.57 -3.48"]}, {"method": "HSE06", "charge": -1, "stable_for_fermi_levels_eV": null, "net_spin_μB": 1, "structure": "One Al lies on a 4-fold site of Si, with 3 O at 1.70 Å and 1 F at 1.73 Å. One F lies on a 3-fold site of O, with 1 Al at 1.73 Å, 2 Hf at 2.23 to 2.35 Å and 8 O at 2.44 to 2.86 Å. Those two atoms are 1.73 Å apart. Its largest moments, in μB, are 0.66 on Hf.", "energy_eV": {"HSE06": -135.422}, "of_which_Kumagai_Oba_correction_eV": 0.134}, {"method": "HSE06", "charge": -2, "stable_for_fermi_levels_eV": [6.4, 7.24], "net_spin_μB": 0, "structure": "One Si lies between the sites, with 3 O at 1.65 to 1.69 Å and 1 Al at 2.41 Å. One F lies on a 3-fold site of O, with 2 Hf at 2.04 to 2.25 Å and 2 O at 2.38 to 2.44 Å. One Al lies on a 4-fold site of Si, with 4 O at 1.78 to 1.82 Å and 1 Si at 2.41 Å. A 4-fold site of Si is empty, 1.03 Å from the Si, 1.76 Å from the F and 3.44 Å from the Al.", "energy_eV": {"HSE06": -129.62}, "of_which_Kumagai_Oba_correction_eV": 0.571, "nearest_atoms": ["Si 0.00 -0.26 -0.23", "F 0.00 2.01 1.33", "Al 0.00 -2.44 -1.26", "O 0.00 -0.43 1.41", "O 1.21 0.65 -0.97", "O -1.21 0.66 -0.97", "O -1.30 -2.89 -0.14", "O 1.30 -2.89 -0.14", "O 0.00 -1.34 -2.67", "O 0.00 -3.79 -2.48", "Hf 0.00 4.02 1.68", "Hf 0.00 0.69 3.16", "O 0.00 2.79 3.59", "O 1.21 3.97 -0.24", "O -1.21 3.97 -0.24", "O 2.08 0.73 2.76", "O -2.08 0.73 2.76", "Hf 0.00 0.68 -2.91", "Hf 0.00 -2.63 1.62", "O -2.08 3.98 2.06", "O 2.08 3.99 2.08"], "next_state_found": {"method": "HSE06", "higher_by_eV": {"HSE06": 0.35}, "net_spin_μB": 0, "structure": "One F lies between the sites, with 2 Hf at 2.23 to 2.26 Å, 6 O at 2.28 to 2.81 Å, 1 Si at 2.29 Å and 1 Al at 2.34 Å. One Al lies on a 4-fold site of Si, with 4 O at 1.74 to 1.75 Å. A 3-fold site of O is empty, 1.34 Å from the F and 3.46 Å from the Al. Those two atoms are 2.34 Å apart."}}], "search": {"charges_tried": [-6, -5, -4, -3, -2, -1, 0, 1, 2], "r2SCAN_relaxations_in_the_small_cell": 476, "r2SCAN_relaxations_in_the_main_cell": 47, "HSE06_relaxations": 25}, "host_crystal": {"lattice": "relaxed in r²SCAN", "primitive_cell_Å": ["3.2908 3.2908 2.9857", "-3.2908 -3.2908 2.9857", "3.2908 -3.2908 -2.9857"], "atoms_Å": ["Hf 0.0000 -1.6454 0.7464", "Hf 3.2908 -1.6454 2.2393", "Si 3.2908 -1.6454 -0.7464", "Si 0.0000 -1.6454 3.7321", "O 3.2908 -2.8605 -1.8219", "O 0.0000 -0.4302 4.8076", "O 1.2151 -1.6454 2.6566", "O 2.0756 -1.6454 0.3291", "O 0.0000 -3.7210 1.1637", "O 3.2908 0.4302 1.8219", "O -1.2151 -1.6454 2.6566", "O 4.5059 -1.6454 0.3291"], "static_permittivity_in_r2SCAN_xx_yy_zz": [11.6, 11.6, 11.6], "supercells": {"small": {"atoms": 96, "nearest_image_Å": 11.1}, "main": {"atoms": 180, "nearest_image_Å": 13.7, "matrix": [[3, 1, 1], [-1, 0, 2], [-2, -3, -2]], "k_point": [0.23, -0.23, 0.25]}, "large": {"atoms": 360, "nearest_image_Å": 15.9}}}, "notes_on_the_results": {"notes_with_values_in_HSE06_unless_they_name_another_method": ["Al_Si–F_O(-2) has rearranged so that its parts' sites are 5.19 Å apart, against 1.62 Å for the nearest such sites, so its binding and levels aren't those of a plain pair on nearest sites.", "Al_Si–F_O(-2) has more of the host's atoms off their sites than at 0, so its further carriers may be held by the rearranged host as much as by the defect.", "As the cell gives it, Al_Si–F_O would also take the charge -4 within 0.3 eV of the conduction band. That isn't counted, as those electrons may be the host's own, and so may those of any level as near to that band.", "Al_Si(-5) has a state in which atoms of the host have left their sites to take the further electrons, which isn't counted. It would lie under the more positive charges for a Fermi level above 7.18 eV.", "Al_Si(-4) has a state in which atoms of the host have left their sites to take the further electrons, which isn't counted. It would lie under the more positive charges for a Fermi level above 7.15 eV.", "Al_Si(+2) has a state in which atoms of the host have joined or left their sites to take the further holes, which isn't counted. It would lie under the less positive charges for a Fermi level below 0.84 eV.", "F_O(-1) has more of the host's atoms off their sites than at +1, so its further carriers may be held by the rearranged host as much as by the defect.", "As the cell gives it, F_O would also take the charge -3 within 0.3 eV of the conduction band. That isn't counted, as those electrons may be the host's own, and so may those of any level as near to that band."]}, "run_times": ["search of many r²SCAN relaxations, four at a time, in the small cell, 12 runs (96 atoms): 852 to 3,980 s each on 16 vCPUs (AMD EPYC).", "r²SCAN relaxation, in the main cell, 52 runs: 76 to 815 s each on 8 vCPUs (AMD EPYC, Intel Xeon).", "HSE06 band edges, in the primitive cell (12 atoms): 20 s on 32 vCPUs (AMD EPYC).", "r²SCAN band edges, in the primitive cell, 2 runs (12 atoms): 6 to 15 s each on 32 vCPUs (AMD EPYC).", "HSE06 relaxation, in the main cell, 26 runs: 7 to 31 s each on one H100.", "r²SCAN relaxation, in the large cell, 5 runs: 5 to 15 s each on one H100.", "PBE0 relaxation, in the main cell, 6 runs: 7 to 19 s each on one H100.", "PBE0 band edges, in the primitive cell (12 atoms): 15 s on 32 vCPUs (AMD EPYC)."]}